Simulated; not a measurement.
{"title": "Electromigration barriers: the Ir vacancy on Ir(111)", "crystal": {"formula": "Ir", "structure": "fcc", "space group": "Fm-3m (225)", "r²SCAN conventional cell's edges in Å, and its angles": [3.845, 3.845, 3.845, 90.0, 90.0, 90.0]}, "face": "An ideal cut, bare and relaxed, with no search for a reconstruction. Of the 3 densest lattice planes that were compared, this has the lowest r²SCAN surface energy, as the mean of a cut's two sides.", "method": "Plane-wave PAW DFT, in a periodic slab of 80 atoms, 8.8 Å thick, with its lowest layers held, about 15 Å of vacuum and a dipole correction, at the perfect crystal's lattice at 0 K, with no spin–orbit coupling or zero-point energy. The learned potential PET-MAD proposed the starting structures, and gives none of the values. Structures and vibrations are r²SCAN's, without spin, with 0.25 eV of Gaussian smearing and k-points about 0.19 Å⁻¹ apart. Energies are single points on an interpolated mesh that is twice as fine, extrapolated from 0.15 eV of smearing to none, each with a search for lower electronic and magnetic states at 0.33 Å⁻¹. PBEsol and RPBE take those structures, scaled to their own volumes of the crystal. The smooth cutoff's middle is 570 eV in r²SCAN and 360 eV in the others.", "lab_check": "This method missed its lab check. The main method differed from 11 measured barriers of a metal's own adatom, on faces of Al, Cu, Ir, Rh and W, by 22% on average (9 too high), and gave no value for 1 more. Our limit for passing is 20%. Vacancies, formation energies and compounds' faces are unchecked.", "our_tests": "In r²SCAN, on pure metals, larger slabs moved 47 defects' easiest barriers on average by 5% of their mean size (0.29 eV at most, and 8 by over 10%), their formation energies by 10% (0.22 eV, and 22), and 39 activation energies by 4% (0.28 eV, and 7). Denser k-points moved barriers and activation energies by under 1% on average, and δD's prefactor by up to twofold. Compounds' faces weren't tested so. A search can miss a lower form or route. ", "about": "As this defect travels it carries 1 Ir atom the other way. A migration barrier is the highest saddle of the lowest route found on which the defect advances without end, over the lowest form that has the same atoms, which needn't lie on that route. How much it carries depends on its number too, so the activation energy adds its formation energy, with atoms taken from or given to the bulk. δD is its number per area in equilibrium, with its vibrations' entropy, times its diffusion coefficient and an atom's volume, on a terrace with no steps or thermal expansion. Neither δD nor the activation energy is given where it forms for under 0.15 eV in this slab, since a face with so cheap a defect wouldn't stay as it was cut. Rates are from classical harmonic transition-state theory, with the forms in equilibrium with each other, and are poor for barriers under about 0.15 eV. All methods use r²SCAN's vibrations of all the free atoms, in which any mode under 0.6 THz counts as that, but for a saddle's unstable one. Diffusion is that of a walk on the listed hops. A hop with no prefactor of its own takes that of r²SCAN's limiting one, and a form with no vibrations of its own takes the entropy of r²SCAN's lowest. The walk's count of parallel paths can be threefold off. The temperatures stand for a working chip, an accelerated test and the hottest step in making its wiring, at zero pressure. The current's force isn't calculated here. Lengths are in Å, volumes in Å³, charges in e and moments in μB. Bader charges are rough, and are left out where the program found their basins unstable.", "search": {"about": "The potential tried hops of near atoms into an empty site, and of two in a chain where one alone fell back. The defect had to stay within about 5 Å across, with at most three further misplaced atoms or empty sites, and no deeper than 1.6 Å. It sought no saddle over 7 eV. r²SCAN screened the likely hops by single points, and refined the lowest routes by climbing-image elastic bands.", "on the potential": {"forms": 1, "elastic bands": 6}, "in r²SCAN": {"single points": 2, "relaxations": 1, "elastic bands": 1}}, "formation energy of its lowest form, eV": {"r²SCAN": 1.6, "PBEsol": 1.74, "RPBE": 1.45, "spread": "0.29 eV, or 18% of their mean size"}, "supercell": [[-5.4376, 9.4182, 0.0], [-10.8752, 0.0, 0.0], [0.0, 0.0, 24.0]], "top layers of the clean face, in r²SCAN": {"Ir": {"mean Bader charge": -0.07}}, "forms, with energies over each method's lowest": [{"form": 1, "energy, eV": {"r²SCAN": 0.0, "PBEsol": 0.0, "RPBE": 0.0}, "in r²SCAN": {"parts": [{"part": "Ir vacancy", "site's depth under the top": 0.0, "neighbours": {"Ir": "3 at 2.62, 6 at 2.77"}, "neighbours in the perfect cell": {"Ir": "3 at 2.68, 6 at 2.72"}}], "structure": {"elements, in order": "Ir79", "positions": [[-10.8752, 7.8485, 6.5], [-12.2346, 7.0637, 8.7199], [-9.5158, 5.494, 6.5], [-10.8752, 4.7091, 8.7199], [-8.1564, 7.8485, 6.5], [-9.5158, 7.0637, 8.7199], [-8.1564, 3.1394, 6.5], [-9.5158, 2.3546, 8.7199], [-6.797, 5.494, 6.5], [-8.1564, 4.7091, 8.7199], [-5.4376, 7.8485, 6.5], [-6.797, 7.0637, 8.7199], [-6.797, 0.7849, 6.5], [-8.1564, 0.0, 8.7199], [-5.4376, 3.1394, 6.5], [-6.797, 2.3546, 8.7199], [-4.0782, 5.494, 6.5], [-5.4376, 4.7091, 8.7199], [-13.5941, 7.8485, 6.5], [-4.0782, 7.0637, 8.7199], [-4.0782, 0.7849, 6.5], [-5.4376, 0.0, 8.7199], [-2.7188, 3.1394, 6.5], [-4.0782, 2.3546, 8.7199], [-12.2346, 5.494, 6.5], [-2.7188, 4.7091, 8.7199], [-1.3594, 0.7849, 6.5], [-2.7188, 0.0, 8.7199], [-10.8752, 3.1394, 6.5], [-1.3594, 2.3546, 8.7199], [-9.5158, 0.7849, 6.5], [0.0, 0.0, 8.7199], [-9.5133, 8.6361, 10.9215], [-10.9051, 7.8335, 13.1905], [-8.1596, 6.2814, 10.9241], [-9.539, 5.5093, 13.1464], [-10.8486, 4.6665, 15.2847], [-6.7971, 8.6292, 10.9325], [-8.1614, 7.8539, 13.1281], [-9.4644, 7.0658, 15.2843], [-6.7971, 3.9254, 10.9271], [-8.1552, 3.1422, 13.1361], [-9.517, 2.3553, 15.3101], [-5.4346, 6.2814, 10.9241], [-6.7972, 5.4946, 13.136], [-8.1616, 4.7144, 15.3112], [-14.9562, 8.6361, 10.9216], [-5.433, 7.8539, 13.1281], [-6.7968, 7.0677, 15.3101], [-5.4379, 1.5674, 10.9241], [-6.7971, 0.7602, 13.1461], [-8.1813, 0.0465, 15.2841], [-4.0755, 3.9274, 10.9242], [-5.439, 3.1422, 13.1361], [-6.7969, 2.3518, 15.3108], [-13.59, 6.2823, 10.9269], [-4.0552, 5.5093, 13.1462], [-5.4328, 4.7141, 15.311], [-12.2347, 8.6297, 10.9268], [-13.5642, 7.8333, 13.1906], [-4.1294, 7.0656, 15.2843], [-2.7235, 1.5736, 10.9325], [-4.0777, 0.7812, 13.1282], [-5.4125, 0.0469, 15.2842], [-12.2347, 3.9223, 10.9214], [-2.7137, 3.144, 13.1283], [-4.0771, 2.3558, 15.3102], [-10.8794, 6.2823, 10.927], [-12.2347, 5.5303, 13.1909], [-2.7456, 4.6669, 15.2847], [-10.8706, 1.5736, 10.9326], [-1.3594, 0.787, 13.1315], [-2.7259, -0.002, 15.3031], [-9.5186, 3.9273, 10.9241], [-10.8805, 3.1441, 13.1282], [-1.3594, 2.3661, 15.3032], [-8.1562, 1.5674, 10.9241], [-9.5164, 0.7811, 13.1281], [0.0071, -0.0018, 15.303]]}}}], "hops, with energies likewise": [{"hop": 1, "from form": 1, "to form": 1, "moves": ["Ir goes 2.82 Å, from Ir's site to Ir's site"], "saddle, eV": {"r²SCAN": 2.27, "PBEsol": 2.32, "RPBE": 2.07}, "r²SCAN Vineyard prefactor from form 1, THz": 57.0}], "directions": {"in any direction": {"the hops in one period of r²SCAN's route, each in some orientation and sense": [1], "limiting hop": {"r²SCAN": 1, "PBEsol": 1, "RPBE": 1}, "migration barrier, eV": {"r²SCAN": 2.27, "PBEsol": 2.32, "RPBE": 2.07, "spread": "0.24 eV, or 11% of their mean size"}, "activation energy, with its formation, eV": {"r²SCAN": 3.86, "PBEsol": 4.06, "RPBE": 3.53, "spread": "0.53 eV, or 14% of their mean size"}, "rates": {"r²SCAN unstable mode, i THz": 2.8, "r²SCAN Vineyard prefactor from form 1, in the fixed cell, THz": 57.0, "log10 of the passages over one such saddle each way, per second, over the number of defects in the lowest form": {"100 °C": {"r²SCAN": -16.9, "PBEsol": -17.5, "RPBE": -14.3, "spread": 3.2}, "300 °C": {"r²SCAN": -6.2, "PBEsol": -6.6, "RPBE": -4.5, "spread": 2.1}, "400 °C": {"r²SCAN": -3.2, "PBEsol": -3.6, "RPBE": -1.8, "spread": 1.8}}}, "log10 of the defect's own diffusion coefficient at 300 °C, in cm²/s": {"r²SCAN": -21.1, "PBEsol": -21.6, "RPBE": -19.4}, "log10 of δD, in cm³/s": {"100 °C": {"r²SCAN": -60.8, "PBEsol": -63.5, "RPBE": -56.3, "spread": 7.2}, "300 °C": {"r²SCAN": -42.6, "PBEsol": -44.3, "RPBE": -39.6, "spread": 4.7}, "400 °C": {"r²SCAN": -37.6, "PBEsol": -39.0, "RPBE": -35.0, "spread": 4.0}}, "limiting saddle, in r²SCAN": {"moving atoms": [{"element": "Ir", "off the straight line": 0.12, "neighbours": {"Ir": "1 at 2.47, 1 at 2.48, 1 at 2.54, 2 at 2.87"}, "Bader charge": 0.0}], "structure": {"elements, in order": "Ir79", "positions": [[-10.8752, 7.8485, 6.5], [-12.2346, 7.0637, 8.7199], [-9.5158, 5.494, 6.5], [-10.8752, 4.7091, 8.7199], [-8.1564, 7.8485, 6.5], [-9.5158, 7.0637, 8.7199], [-8.1564, 3.1394, 6.5], [-9.5158, 2.3546, 8.7199], [-6.797, 5.494, 6.5], [-8.1564, 4.7091, 8.7199], [-5.4376, 7.8485, 6.5], [-6.797, 7.0637, 8.7199], [-6.797, 0.7849, 6.5], [-8.1564, 0.0, 8.7199], [-5.4376, 3.1394, 6.5], [-6.797, 2.3546, 8.7199], [-4.0782, 5.494, 6.5], [-5.4376, 4.7091, 8.7199], [-13.5941, 7.8485, 6.5], [-4.0782, 7.0637, 8.7199], [-4.0782, 0.7849, 6.5], [-5.4376, 0.0, 8.7199], [-2.7188, 3.1394, 6.5], [-4.0782, 2.3546, 8.7199], [-12.2346, 5.494, 6.5], [-2.7188, 4.7091, 8.7199], [-1.3594, 0.7849, 6.5], [-2.7188, 0.0, 8.7199], [-10.8752, 3.1394, 6.5], [-1.3594, 2.3546, 8.7199], [-9.5158, 0.7849, 6.5], [0.0, 0.0, 8.7199], [-9.5139, 8.6277, 10.9355], [-10.9009, 7.7943, 13.2393], [-8.1604, 6.2833, 10.9355], [-9.5756, 5.4987, 13.2394], [-11.4682, 5.9364, 15.3502], [-6.7941, 8.635, 10.9325], [-8.1334, 7.8618, 13.1278], [-9.3162, 7.1787, 15.3606], [-6.8009, 3.9271, 10.929], [-8.1754, 3.1629, 13.1535], [-9.4812, 2.317, 15.2859], [-5.441, 6.2773, 10.9265], [-6.8029, 5.5028, 13.1339], [-8.1106, 4.7079, 15.3132], [-14.9492, 8.6381, 10.9181], [-5.4159, 7.8581, 13.1272], [-6.7311, 7.0692, 15.309], [-5.4371, 1.5649, 10.929], [-6.7861, 0.7566, 13.1535], [-8.1715, 0.0486, 15.2859], [-4.0844, 3.9206, 10.9222], [-5.4422, 3.1367, 13.1374], [-6.8009, 2.3522, 15.3297], [-13.5979, 6.2817, 10.9129], [-4.0788, 5.5094, 13.1323], [-5.4511, 4.7186, 15.3124], [-12.2248, 8.6303, 10.9389], [-13.5791, 7.8442, 13.153], [-4.0573, 7.0719, 15.289], [-2.7218, 1.5675, 10.9265], [-4.0734, 0.7752, 13.1339], [-5.4157, 0.0401, 15.3132], [-12.234, 3.9195, 10.9129], [-2.7057, 3.1311, 13.1323], [-4.0767, 2.3379, 15.3124], [-10.8776, 6.2774, 10.9162], [-12.2691, 5.4741, 13.0629], [-2.7932, 4.666, 15.2723], [-10.869, 1.571, 10.9181], [-1.3402, 0.7989, 13.1272], [-2.6811, 0.0541, 15.309], [-9.5135, 3.9343, 10.9389], [-10.8715, 3.1545, 13.1531], [-1.3418, 2.3683, 15.289], [-8.1524, 1.572, 10.928], [-9.5114, 0.7874, 13.1116], [0.0322, 0.0186, 15.2988]]}}}}, "repeated in a wider and thicker slab of 150 sites, with no vibrations": {"formation energy, eV": {"r²SCAN": 1.82, "PBEsol": 1.95, "RPBE": 1.64}, "migration barrier, eV": {"in any direction": {"r²SCAN": 2.05, "PBEsol": 2.16, "RPBE": 1.89}}}, "for reference, copper's vacancy on (111), calculated alike": {"migration barrier, eV": {"r²SCAN": 0.74, "PBEsol": 0.75, "RPBE": 0.63}, "activation energy, with its formation, eV": {"r²SCAN": 1.61, "PBEsol": 1.68, "RPBE": 1.35}}, "run_times": ["r²SCAN relaxation of the crystal, and its stresses in each functional, in the DFT code (1 atoms): 17 s on 16 vCPUs (AMD EPYC).", "r²SCAN relaxation of the clean face in the DFT code, 2 runs (5 to 6 atoms): 6 s each on 16 vCPUs (AMD EPYC).", "r²SCAN relaxation, 2 runs (80 to 150 atoms): 8 to 9 s each on one H200.", "r²SCAN single point, with a search for lower electronic states, in the DFT code, 6 runs (79 to 150 atoms): 29 to 65 s each on one H200.", "PBEsol single point, with a search for lower electronic states, in the DFT code, 6 runs (79 to 150 atoms): 13 to 25 s each on one H200.", "RPBE single point, with a search for lower electronic states, in the DFT code, 5 runs (79 to 150 atoms): 15 to 29 s each on one H200.", "r²SCAN vibrations in the DFT code, 3 runs (79 to 80 atoms): 30 to 458 s each on one H200.", "search for forms and paths on a learned potential, 2 runs (79 to 149 atoms): 212 to 320 s each on 16 vCPUs (Intel Xeon).", "r²SCAN single points on proposed structures in the DFT code, 2 runs (79 to 149 atoms): 98 to 201 s each on 16 vCPUs (AMD EPYC).", "r²SCAN relaxation, 2 runs (79 to 149 atoms): 182 to 219 s each on 16 vCPUs (AMD EPYC, Intel Xeon).", "r²SCAN climbing-image elastic band in the DFT code, 2 runs (79 to 149 atoms): 38 to 92 s each on one H200.", "RPBE single point, with a search for lower electronic states, in the DFT code (149 atoms): 32 s on one H100."]}